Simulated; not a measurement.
{"formula": "Hf7ZrO16", "space_group": "P1", "property": "point defect", "of": {"defect": "N on O's site", "site": ["O", "1a", 0.6784, 0.4272, 0.2992]}, "method": {"name": "r²SCAN supercell at one k-point, searched from several starting structures in PBEsol, relaxed in VASP, given its energies by single points in our DFT code, corrected for its size, and set against HSE06's band edges", "program": "VASP 6.6.1 for the supercells' structures, with our DFT code for their energies, our DFT code for the band edges and the permittivity, and pydefect 0.10.1 for the correction", "known_error": "Twenty-four acceptors' levels were 0.26 eV from measured ones on average, and mostly too deep; formation energies were 0.5 eV off for Schottky and Frenkel pairs, nearly all in halides, and a like calculation of neutral oxygen vacancies was 0.8 eV off. All those tests but the oxygen vacancies' had VASP's energies for the supercells, and not our DFT code's. The cells weren't relaxed again in our DFT code, which would usually change the energies only slightly. A capture's relaxation and emission peak are more sensitive to that."}, "notes": ["Charges from +3 to −1 were calculated, in a supercell of 96 atoms whose images lie 10.1 Å apart. There, at one mean-value k-point, away from Γ, VASP relaxed 16 defect structures with PBEsol, and then, with r²SCAN, the best at each charge that the defect held. A relaxation stops, often at its first step in the second functional, once it is predicted to gain under 4 meV more in the first or 8 meV in the second, and that gain is counted. One that runs out of steps may have up to 50 meV left. The size correction (after Kumagai and Oba) uses a static permittivity of 20 to 24 by axis. Of three sites it is on the one that is lowest at a charge of −1, by 0.08 and 0.38 eV in PBEsol. Its other charges were started only there, and on another site its levels may differ. Of the 16 sites that O has, only three were calculated.", "No charge more positive than +3 was calculated, though it may reach one, so a level may be missing, and the formation energy too high. Only the nearest neighbours are listed, so longer bonds may be left out. HSE06 often makes so wide a gap too narrow, by a few tenths of an eV or, in the widest, by over 2 eV, so levels may lie further from one edge or both than is given, and one just inside the true gap may be missed. The edges' error also passes into the formation energies of charged states, and of those with a shallow or localised carrier.", "The remaining notes are on the crystal's structure and ground state.", "The gap in r²SCAN is typically 20 to 30% too narrow, by our tests."], "structure": {"cell": {"a": 7.137, "b": 7.146, "c": 7.276, "alpha": 119.25, "beta": 119.16, "gamma": 90.33}, "sites": [["Hf", "1a", 0, 0, 0], ["Hf", "1a", 0.0167, 0.0165, 0.4999], ["Hf", "1a", 0.0326, 0.5323, 0.5653], ["Hf", "1a", 0.0493, 0.5493, 0.065], ["Hf", "1a", 0.4997, 0.4991, 0.0001], ["Hf", "1a", 0.5324, 0.0313, 0.5646], ["Hf", "1a", 0.5497, 0.0486, 0.0646], ["Zr", "1a", 0.5174, 0.5161, 0.5013], ["O", "1a", 0.0004, 0.8604, 0.6645], ["O", "1a", 0.1216, 0.3709, 0.7642], ["O", "1a", 0.1782, 0.928, 0.3012], ["O", "1a", 0.1861, 0.5481, 0.398], ["O", "1a", 0.3207, 0.1787, 0.1639], ["O", "1a", 0.3693, 0.7268, 0.8975], ["O", "1a", 0.389, 0.1384, 0.8005], ["O", "1a", 0.4096, 0.6602, 0.2634], ["O", "1a", 0.5011, 0.359, 0.6654], ["O", "1a", 0.6224, 0.8726, 0.7653], ["O", "1a", 0.6784, 0.4272, 0.2992], ["O", "1a", 0.6877, 0.0481, 0.3991], ["O", "1a", 0.8202, 0.6811, 0.1643], ["O", "1a", 0.8688, 0.2279, 0.8988], ["O", "1a", 0.8918, 0.6402, 0.802], ["O", "1a", 0.9104, 0.1598, 0.2646]], "relaxed_in": "r²SCAN", "starting_structure": "an ordered model of a disordered alloy, made by putting other elements into a structure from the Materials Project or the Crystallography Open Database and relaxing it with the learned potential PET-OMat"}, "values": {"host_band_gap_eV": 5.91, "stable_charges": [3, -1], "further_charges_may_be_stable": true, "transition_levels": [{"charges": "+3/-1", "above_valence_band_eV": 1.62, "below_conduction_band_eV": 4.29}], "formation_energy_with_fermi_level_at_valence_band_top_eV": {"+3": null, "+2": null, "+1": null, "0": 2.49, "-1": 4.08}, "formation_energy_with_fermi_level_in_mid_gap_eV": 1.13, "growth_for_these_energies": {"favours_the_defect": "most", "chemical_potentials_from_elements_at_0_K_eV": {"N": -1.03, "O": -4.12}, "in_equilibrium_with": ["the phases into which the crystal would decompose, in its place", "N₂ gas at 1000 K and 1 bar", "solid ZrO₂ from the Materials Project", "solid Hf₃O₃N₂ from our own calculations"]}, "capture_of_a_carrier": {"charge_before": 0, "captures": "electron", "zero_phonon_line_eV": 4.31, "relaxation_energy_eV": 1.22, "mean_phonon_energy_meV": 55, "huang_rhys_factor": null, "classical_barrier_to_nonradiative_capture_eV": null, "emission_peak_if_radiative_eV": 3.09, "emission_width_at_300_K_eV": 0.69}}, "ground_state": {"method": "r²SCAN", "program": "our DFT code", "energy_above_hull_meV_per_atom": 20, "magnetic_order": "none"}, "notes_on_the_results": {"notes": ["Aligned by the mean electrostatic potential, HSE06's valence-band top lies 0.72 eV below r²SCAN's, and its conduction-band bottom 0.45 eV above r²SCAN's, whose gap is 4.74 eV with the supercell's settings. These values leave out spin–orbit coupling, which narrows the ground state's gap by 0.04 eV. Unless it is said below, a deep level stays put while those edges move, so its depth changes by that edge's shift.", "The formation energies and levels are from single points in our DFT code with r²SCAN, at the same k-point, on the structures that VASP relaxed: the perfect cell's and the defect's at charges of +3, +2, +1, 0 and −1. The elements' energies are our DFT code's too, as the chemical potentials are. The structures, the spins, the orbitals that decide which states count and the relaxation that follows a capture are VASP's. So are r²SCAN's own gap and band edges above, and the energy by which the perfect crystal traps a carrier, which therefore compares only roughly with the energies here.", "The level (+3/−1) takes more than one electron at once, but a charge between may be stable, so a negative U isn't shown.", "At a charge of −1, it has 3 Hf at 2.08 to 2.17 Å, 1 Zr at 2.10 Å and 3 O at 2.58 Å, where O had 3 Hf at 2.12 to 2.24 Å, 1 Zr at 2.15 Å and 3 O at 2.54 Å. At a charge of +3, it has 3 O at 1.45 to 2.74 Å and 2 Hf at 2.18 to 2.25 Å, where O had 3 Hf at 2.12 to 2.24 Å, 1 Zr at 2.15 Å and 3 O at 2.54 Å, and lies 1.4 Å off the site.", "At a charge of +1 it or the atoms near it can rearrange, but the best such structure that was found didn't come out stable: it has 2 O at 1.54 to 2.47 Å, 2 Hf at 2.07 to 2.24 Å and 1 Zr at 2.29 Å, where O had 3 Hf at 2.12 to 2.24 Å, 1 Zr at 2.15 Å and 3 O at 2.54 Å, and lies 0.8 Å off the site.", "These energies put the crystal 20 meV per atom above its competing phases of other formulas, which is within the functional's error, so it is taken as level with them, which narrows the chemical potentials' range or fixes them.", "At a charge of 0 the defect can capture an electron from the conduction-band bottom, which frees 4.31 eV. The atoms then move, by 2.9 amu^½ Å in mass-weighted distance, and give 1.22 eV to phonons, so the emission peaks at 3.09 eV. Of that relaxation, 0.32 eV is the correction for the cell's size, mostly for the ions' polarisation beyond it. The motion and its forces are only those within the cell. By the forces that set off that motion, the phonons' mean energy is 55 meV. That makes the band 0.61 eV wide at half its height in the cold, and 0.69 eV at 300 K. The classical barrier to capture and the Huang–Rhys factor are too sensitive to the small forces that were left on the initial structure to be given. Any error in HSE06's gap passes into these energies. This capture is at the level (0/−1), 1.59 eV above the valence-band top and 4.31 eV below the conduction-band bottom. That isn't among the levels above, since the state at a charge of 0 misses being stable by 0.02 eV where it comes nearest. In that state, with one unpaired electron and 61% of the atoms' spin on one N, it has 3 Hf at 2.13 to 2.34 Å, 1 Zr at 2.23 Å and 3 O at 2.50 to 2.65 Å, where O had 3 Hf at 2.12 to 2.24 Å, 1 Zr at 2.15 Å and 3 O at 2.54 Å. Stiff modes rule the phonons' mean energy, so a Huang–Rhys factor made from it would be a lower bound. The electron is taken from its band's edge, though by this method it first traps itself in this crystal, by 0.57 eV, which would lower the zero-phonon line by as much. In our tests in GaN, this method's emission peaks were 0.15 to 0.9 eV too low.", "N₂ and O₂ are taken as no richer than at 1000 K and 1 bar, and all else is at 0 K. With the Fermi level near enough to the valence-band top, or less than 1.82 eV below the conduction-band bottom, its energy is below zero, so it would form until it had pushed the Fermi level back.", "With two or more holes, this defect may have a lower structure than the search found, since the atoms around it can then bond or move in more ways than were tried. So the values that this is likeliest to change aren't given, and the others are for the structures that were found."]}, "run_times": {"this_property": ["Our DFT code, r²SCAN single point (24 atoms, 48 k-points): 9 s on 16 vCPUs (AMD EPYC).", "Our DFT code, r²SCAN single point, 6 runs (96 atoms, 1 k-point): from 36 s (charged cell) to 1.7 min (spin-polarised) on 4 vCPUs (Intel Xeon), summing to 6.2 min.", "Our DFT code, HSE06 single point with band energies (24 atoms, 3×3×3 k-mesh, bands at 3 k-points): 2.9 min on 16 vCPUs (AMD EPYC).", "Our DFT code, r²SCAN single point with band energies (24 atoms, 4×4×4 k-mesh, bands at 4 k-points): 17 s on 16 vCPUs (AMD EPYC).", "Our DFT code, r²SCAN DFPT Γ-point phonons, permittivity and Born charges with their ground state (24 atoms, 48 k-points, 48-point k-mesh for the density and further k-points of its own for the field's response): 2.4 min on 16 vCPUs (AMD EPYC).", "pydefect, finite-size charge corrections, 19 runs: 2 to 3 s each on 4 vCPUs (Intel Xeon), summing to 40 s.", "Its runs, timed or not, include those on the perfect crystal, and any on an element, but not those behind its hull of competing phases."]}}